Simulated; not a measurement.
{"step": "N–H + H on an anion → bare N + H₂, in a cell of charge +1", "site": "a dangling bond on N, backed by two Al and one Ga", "place": "0.8 Å into the Al₀.₂₅Ga₀.₇₅N from interface 2, the N face, (000-1), of Al₀.₂₅Ga₀.₇₅N under SiO₂", "stack": "SiO₂ on the polar faces of Al₀.₂₅Ga₀.₇₅N", "series": ["the step X–H + H on an anion → bare X + H₂, in a cell of charge +1 (X is the site's own atom), at the dangling bonds in a stack of SiO₂ on the polar faces of Al₀.₂₅Ga₀.₇₅N"], "model": "The clean cell has 266 atoms and is 11.5 × 11.5 Å in the plane. It repeats 12 Å of Al₀.₂₅Ga₀.₇₅N and 13 Å of amorphous SiO₂, with no vacuum. In the plane the Al₀.₂₅Ga₀.₇₅N has r²SCAN's lattice constant of GaN (a = 3.184 Å). About a quarter of each plane's cations are Al, at random, but its band edges are an ordered alloy's. The film is one small, fully bonded network of about 2.3 g/cm³, which stands in for the glass. Interface 1 has nine Ga–O and three Al–O bonds to the film. Interface 2 has seven N–Si and four N–Ga bonds to the film, with four Ga atoms in the film beside it. Both faces' bonding was chosen by counting electrons, to fill every bond and to offset the crystal's polarisation. The cell has one threefold Al atom and three threefold O atoms. The cell began with the bonds of a model of SiO₂ on the polar faces of GaN. That is one of 48 networks that were annealed by switching bonds under a model of springs, with six H atoms on chosen sorts of site. The learned potential PET-MAD relaxed the lowest, and r²SCAN chose among eight for a low energy, a clean gap, a small field in the channel and a usual density. The cell was aged until 47 anneals and pushes with PET-MAD proposed nothing that r²SCAN put 0.01 eV lower. r²SCAN then relaxed its atoms and its period. A real interface has many local structures, and this is only one.", "method": "Plane-wave PAW DFT in our DFT code, with waves that fade out about a cutoff of 510 eV and end at 561, the one k-point (¼, ¼, ¼) and 0.01 eV of Gaussian smearing. A model of springs sketched routes for this step, with its possible partners and the sides from which they meet. PET-MAD and another learned potential followed those, and proposed 2 routes. The meta-GGA r²SCAN took a single point at each one's top, and relaxed the ends of each, with all atoms free in a fixed lattice. It ran a climbing-image nudged elastic band of five inner images on 1 of them. The values in the screened hybrid HSE06 and the double range-separated hybrid HISS are single points on r²SCAN's structures. A charge's periodic images are removed by this study's own solution of Komsa and Pasquarello's model for layered dielectrics. A band edge is the bulk's in the same functional, lined up by the potential in its layer. Every functional's start, top and end were solved with a search for lower electronic states. This is one step at one site of one model, and another mechanism can be lower. The energies have no vibrations, tunnelling or temperature.", "known_errors": "Against 10 measured activation energies of H₂'s reaction with dangling bonds and of the H's loss, with zero-point terms, HSE06 was 0.35 eV off on average (16% of their size). That missed our marks, but beat predicting no change between like cases. The others' mean misses were: HISS 0.36 eV (17%), r²SCAN 0.39 eV (18%). At the Si and Ge of a channel, its barriers counted from H₂ in the gas were on average 0.33 eV too low (21%), and its energies to free an H atom 0.48 eV too high (18%). Some of the measured barriers count from H₂ dissolved in the oxide, which could move that first error by 0.1 eV (6%) either way. Those are all in Si, SiGe, SiC or SiO₂, and no other material's, passivant's or step's energy was checked. This stack's HSE06 barrier for holes from Al₀.₂₅Ga₀.₇₅N into amorphous SiO₂, at its (0001) face, is 2.27 eV (70%) under one laboratory's measurement. In 162 cases drawn at random, a wider search from another seed found a top over 0.1 eV lower in r²SCAN for 11, by up to 1.05 eV (65% of its barrier). In 124 cases, VASP's r²SCAN barrier on the same structures differed by 0.01 eV on average (0.9%). A site alone was relaxed once from the clean stack's structure, with no search for lower forms. ", "notes": ["In r²SCAN the end reacted as it relaxed, so it was relaxed again with N15–H267 and O166–H268 held apart, at about a learned potential's distance. It is no minimum, and energies that count from it depend on that distance.", "In r²SCAN the program warned that the band's barrier is doubtful.", "In r²SCAN no point of the path is higher than its end, which stands for the top.", "In r²SCAN the path from the end has to climb at least 1.54 eV out of a well past the top, which is more than its barrier. So no rate is given that way.", "In r²SCAN the path passes a well of at least 1.54 eV, so it is more than one step, and only one of its tops was climbed.", "The hybrids' values are single points on r²SCAN's path.", "In HSE06, HISS and r²SCAN the top has a hole in the stack's own bands, or on atoms further from the site. Its energy then may depend on this thin cell, so no barrier or reaction energy uses it.", "In HSE06, HISS and r²SCAN the end has a hole in the stack's own bands, or on atoms further from the site. Its energy then may depend on this thin cell, so no barrier or reaction energy uses it."], "conventions": "The reaction energy is the end's less the start's. Each is this route's own local minimum, with the reactants or the products side by side, and their lowest form can lie well under it. Atoms keep their numbers in the clean stack, but for added ones and the site's own H, which follow those, and z runs across the layers. Each near atom is given in one periodic image, so a bond may cross the cell's edge. An IAO charge is an atom's charge in our DFT code's intrinsic atomic orbitals. This thin cell's gap is wider than the bulk's, so it can hold a carrier on atoms that it would leave in a thick layer.", "bonds_in_r²SCAN": {"broken": ["N15–H267", "O166–H268"], "formed": ["H267–H268"]}, "eV over the neutral dangling bond alone, H₂ in the gas and a hole at the valence edge of Al₀.₂₅Ga₀.₇₅N": {"start": {"HSE06": -5.07, "HISS": -5.51, "r²SCAN": -4.33}}, "paths": {"r²SCAN": {"note": "These energies are of the electronic state that the band followed. With the atoms unmoved, the search for lower states lowered the top by 0.49 eV and the end by 0.49 eV. Only the start, top and end were searched.", "distance_along_it_angstrom": [0.0, 1.5, 2.98, 4.48, 6.03, 7.16, 8.11], "uncorrected_energy_eV": [0.0, 0.36, 1.86, 0.63, 0.32, 4.13, 5.62], "lengths_angstrom": {"N15–H267": [1.02, 1.02, 1.01, 1.02, 1.03, 1.49, 2.53], "O166–H268": [1.0, 0.98, 1.09, 2.63, 3.14, 2.77, 2.66], "H267–H268": [2.47, 2.19, 1.65, 2.08, 2.32, 1.1, 0.75]}}}, "hydrogen's_vibrations_in_r²SCAN": {"moving_atoms_with_all_others_held": ["H267", "H268"], "harmonic_modes_per_cm": {"start": [792, 938, 969, 1081, 3054, 3327], "top": [282, 391, 457, 528, 748, 4030], "end": [282, 391, 457, 528, 748, 4030]}, "zero_point_energy_to_add_eV": {"barrier": {"H": -0.231, "D": -0.163}, "reverse_barrier": {"H": 0.0, "D": 0.0}, "reaction_energy": {"H": -0.231, "D": -0.163}}}, "electrons_in_HSE06": {"gap of Al₀.₂₅Ga₀.₇₅N, eV": 3.72, "start": {"iao_charges": {"H267": 0.31, "H268": 0.41, "N15": -0.93, "O166": -0.74}}, "top": {"iao_charges": {"H267": 0.05, "H268": -0.03, "N15": -0.68, "O166": -0.86}, "hirshfeld_spins": {"N15": 0.72}}, "end": {"iao_charges": {"H267": 0.05, "H268": -0.03, "N15": -0.68, "O166": -0.86}, "hirshfeld_spins": {"N15": 0.72}}}, "ends_in_r²SCAN": {"start": [{"atom": "H267", "bonds_angstrom": {"N15": 1.022}}, {"atom": "H268", "bonds_angstrom": {"O166": 0.997}}, {"atom": "N15", "bonds_angstrom": {"H267": 1.022, "Al30": 1.9, "Al22": 1.909, "Ga29": 1.958}, "bond_angles_degrees": [102.9, 104.6, 107.2, 111.5, 114.7, 114.7]}, {"atom": "O166", "bonds_angstrom": {"H268": 0.997, "Si208": 1.705, "Ga165": 1.919}, "bond_angles_degrees": [108.3, 119.6, 127.4]}], "end": [{"atom": "H267", "bonds_angstrom": {"H268": 0.754}}, {"atom": "H268", "bonds_angstrom": {"H267": 0.754}}, {"atom": "N15", "bonds_angstrom": {"Al22": 1.867, "Al30": 1.871, "Ga29": 1.912}, "bond_angles_degrees": [116.6, 119.9, 120.1]}, {"atom": "O166", "bonds_angstrom": {"Si208": 1.602, "Ga165": 1.802}, "bond_angles_degrees": [124.1]}]}, "near_atoms_in_r²SCAN_angstrom": {"start": {"H268": [-1.02, 1.77, -1.03], "H267": [0.05, 0.96, 1.04], "O164": [1.47, -0.71, -0.49], "O253": [-1.43, -1.55, -1.16], "N15": [0.05, 0.91, 2.06], "O216": [1.87, 1.82, -0.05], "Ga29": [-0.4, -0.95, 2.46], "O166": [-1.28, 2.33, -0.25], "Si179": [2.62, 0.36, -0.16], "Ga161": [1.11, -2.45, -0.04], "O255": [-2.75, 0.3, -0.19], "O240": [-1.38, 0.77, -2.37], "Si208": [-2.8, 1.79, 0.31], "Al22": [1.84, 1.42, 2.51], "Al30": [-1.21, 2.19, 2.69], "N14": [-2.9, 1.68, 2.04], "Ga165": [-0.7, 4.11, 0.15], "Si187": [-1.56, 1.86, -3.57], "O167": [1.03, 4.29, -0.28], "O222": [-0.34, 2.9, -3.55], "N44": [-0.41, -0.92, 4.43], "N9": [-0.78, 3.92, 2.08], "O159": [-3.82, 2.9, -0.15], "N37": [1.89, 1.34, 4.42], "Ga60": [0.1, 0.85, 5.1], "N45": [-1.25, 2.15, 4.53]}, "top, those over 0.1 Å from the start": {"H268": [0.0, 0.0, 0.0], "H267": [-0.41, 0.61, -0.15], "O164": [1.7, -0.85, -0.54], "N15": [0.09, 0.91, 2.31], "O216": [1.93, 1.76, 0.04], "O166": [-1.24, 2.35, 0.0], "Si179": [2.72, 0.32, -0.14], "O255": [-2.84, 0.32, -0.14], "O240": [-1.55, 0.71, -2.38], "N9": [-0.74, 3.98, 2.16]}, "end, those over 0.1 Å from the start": {"H268": [0.0, 0.0, 0.0], "H267": [-0.41, 0.61, -0.15], "O164": [1.7, -0.85, -0.54], "N15": [0.09, 0.91, 2.31], "O216": [1.93, 1.76, 0.04], "O166": [-1.24, 2.35, 0.0], "Si179": [2.72, 0.32, -0.14], "O255": [-2.84, 0.32, -0.14], "O240": [-1.55, 0.71, -2.38], "N9": [-0.74, 3.98, 2.16]}}, "run_times": ["r²SCAN relaxation in our DFT code (266 atoms): 43 s on 16 vCPUs (AMD EPYC).", "r²SCAN single point with a search for lower states in our DFT code, 4 runs (265 to 267 atoms): 146 to 1,070 s each on 16 vCPUs (AMD EPYC, AMD EPYC 9755, Intel Xeon).", "sketches of the reaction's routes from a model of springs: 4 s on 2 vCPUs (AMD EPYC).", "searches for saddles and their ends with a learned potential, and not DFT (267 atoms): 23 s on one shared H100.", "search of the reaction's routes with the learned potential PET-MAD (267 atoms): 1,212 s on 16 vCPUs (AMD EPYC).", "r²SCAN single point in our DFT code, 2 runs (267 atoms): 86 to 96 s each on 16 vCPUs (Intel Xeon 6975P-C).", "r²SCAN relaxation of a reaction's end in our DFT code, 7 runs (265 to 267 atoms): 178 to 872 s each on 16 vCPUs (AMD EPYC, AMD EPYC 9755, Intel Xeon, Intel Xeon 6975P-C).", "r²SCAN elastic band in our DFT code (267 atoms): 1,038 s on 16 vCPUs (AMD EPYC).", "HSE06 single point with a search for lower states in our DFT code (267 atoms): 3,028 s on 32 vCPUs (Intel Xeon).", "HSE06 single point with a search for lower states in our DFT code, 3 runs (265 to 267 atoms): 38 to 40 s each on one H100.", "HISS single point with a search for lower states in our DFT code, 4 runs (265 to 267 atoms): 53 to 87 s each on one H100.", "r²SCAN displacements of hydrogen in our DFT code, 2 runs (267 atoms): 300 to 400 s each on 16 vCPUs (AMD EPYC)."]}